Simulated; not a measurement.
{"formula": "Tl3Mn2UTe6", "space_group": "C2/m", "property": "relaxed structure and formation energy", "method": {"name": "r²SCAN+rVV10", "program": "dft", "known_error": "On compounds of Pa to Cm in our tests, with or without rVV10, it missed over 50 measured formation enthalpies by 0.07 to 0.08 eV per atom and 147 volumes by 2.2% on average. Its competing phases and elements may have used any of our builds. Put on one zero, their energies agreed within 0.13 meV per atom in nine of ten, but about one magnetic run in fifty ended in another state."}, "notes": ["A learned potential took the relaxation's first steps, and DFT finished it. No distortion of lower symmetry was looked for, except any that an order of spins or orbitals brings, so the crystal may be unstable against one.", "The values with spin–orbit coupling rest on a further run, with no atom moved and the spins started along c. All the others leave it out. With Pa to Cm we haven't tested the coupling's effect on the formation energy against measurement, and it can differ much between functionals and between programs.", "The hull is built from a list of measured and predicted phases of these elements, in the same method. Most of those were relaxed by a learned potential and then loosely by DFT, which in a few left the potential's cell as it was.", "In our tests the cohesive energies of 22 transition metals missed by 0.4 eV per atom on average, and a compound carries its elements' errors in proportion.", "In our tests the cohesive energies of Th to Cm missed by up to 1 eV per atom.", "Without spin–orbit coupling, which lowers free atoms of Tl, Pb, Bi and Po, the cohesive energy is too high.", "A label such as Tl1 counts that element's sites, in the structure's order.", "Our list of phases has no other structure of this formula, so none was compared.", "A partly filled 5f shell has several states in r²SCAN, and a calculation can end in one that is up to 0.1 eV per atom above the lowest, with another gap and another ranking of the magnetic orders.", "The moments on uranium are the spins alone, without the orbital moment, which opposes the spin and is usually as large or larger. The real moments on uranium, and their order, may be quite different, or they may vanish.", "Uranium has no stable isotope, so this crystal is radioactive.", "Its gap is called direct or indirect in the zone of the magnetic cell, which is twice as large as the crystal's primitive cell and folds its bands.", "Without a U, the gap in r²SCAN+rVV10 of a compound with moments on an open d shell can be several times too narrow.", "r²SCAN+rVV10 can choose the wrong magnetic order, or give one to a crystal that really has none."], "caution": "Some of these results are doubtful; see the notes after them.", "structure": {"cell": {"a": 7.323, "b": 12.673, "c": 8.414, "beta": 106.85}, "sites": [["Tl", "2a", 0, 0, 0], ["Tl", "4g", 0, 0.3383, 0], ["Mn", "4h", 0, 0.168, 0.5], ["U", "2d", 0, 0.5, 0.5], ["Te", "4i", 0.2255, 0, 0.7052], ["Te", "8j", 0.2397, 0.3291, 0.707]], "relaxed_in": "r²SCAN+rVV10", "before_relaxation": {"source": "a calculated one from the Alexandria database", "space_group": "C2/m", "cell": {"a": 7.341, "b": 12.7, "c": 8.564, "beta": 106.64}, "sites": [["Tl", "2a", 0, 0, 0], ["Tl", "4g", 0, 0.338, 0], ["Mn", "4h", 0, 0.1677, 0.5], ["U", "2d", 0, 0.5, 0.5], ["Te", "4i", 0.2252, 0, 0.7006], ["Te", "8j", 0.2375, 0.3298, 0.7024]]}}, "values": {"formation_energy_eV_per_atom": -0.574, "energy_above_hull_meV_per_atom": 15, "cohesive_energy_eV_per_atom": 3.49, "band_gap_eV": 0.3, "gap_is_direct": false, "least_direct_gap_eV": 0.31, "density_g_per_cm3": 7.67, "volume_Å3_per_atom": 31.14, "magnetic_order": "antiferromagnetic", "kind_of_order_is_decided_in_this_method": false, "net_moment_μB_per_formula_unit": 0.0, "formation_energy_with_spin_orbit_eV_per_atom": -0.551, "band_gap_with_spin_orbit_eV": 0.37, "dimensions_of_bonding": 3, "is_polar": false, "nearest_neighbours_Å": {"Mn–Te": 2.92, "U–Te": 3.01, "Tl–Te": 3.35}, "neighbours": {"Tl1": "6 Te (2 at 3.35 and 4 at 3.42 Å) [TlTe₆ octahedron, angles 76 to 104°]", "Tl2": "6 Te (4 at 3.39 and 2 at 3.42 Å) [TlTe₆ octahedron, angles 76 to 106°]", "Mn": "6 Te (2 at 2.92 and 4 at 2.93 Å) [MnTe₆ octahedron]", "U": "6 Te at 3.01 Å [UTe₆ octahedron]", "Te1": "2 Mn at 2.93 Å, 1 U at 3.01 Å and 3 Tl (1 at 3.35 and 2 at 3.39 Å)", "Te2": "2 Mn at 2.92 and 2.93 Å, 1 U at 3.01 Å and 3 Tl (1 at 3.39 and 2 at 3.42 Å)"}, "lowest_mixture_of_other_formulas": [{"formula": "Tl2UTe3", "space_group": "C2/m", "share_of_atoms": 0.5, "formation_energy_eV_per_atom": -0.7, "structure_is_from": "Alexandria"}, {"formula": "TlMnTe2", "space_group": "R-3m", "share_of_atoms": 0.333, "formation_energy_eV_per_atom": -0.436, "structure_is_from": "Alexandria"}, {"formula": "MnTe", "space_group": "P4/nmm", "share_of_atoms": 0.167, "formation_energy_eV_per_atom": -0.568, "structure_is_from": "our own calculations"}], "energy_above_that_mixture_meV_per_atom": 15}, "notes_on_the_results": {"notes": ["Through its 6 Te, each Tl shares edges with 6 Tl, 4 Mn and 2 U, and corners with 4 Mn and 2 U. Through its 6 Te, Mn shares edges with 6 Tl, 3 Mn and 3 U, and corners with 6 Tl. Through its 6 Te, U shares edges with 6 Tl and 6 Mn, and corners with 6 Tl.", "The formation energy is relative to hcp Tl, antiferromagnetic δ-Mn (lower in r²SCAN+rVV10 than its usual form), α-U and trigonal Te.", "The MnTe in the mixture lies 12 meV per atom below its usual form, which is in space group P6_3/mmc (COD 1537607).", "The magnetic order is undecided, since the lowest states are too close to rank with confidence.", "The gap depends on the order: in r²SCAN+rVV10 and on the same k-points, another state, with a net moment of 11.0 μB per formula unit, has no gap.", "Spin–orbit coupling changes the gap by at most a third, and on average narrows the direct gaps by under a third of the least one, so the bands are taken not to be inverted by it. Its band edges weren't searched for again with spin–orbit coupling, so its gap with that may be too wide."]}, "run_times": {"relaxation_and_ground_state": ["The learned potential PET-OMat, first guess at the structure, which DFT may not use (12 atoms): 7 s on 4 vCPUs (AMD EPYC).", "r²SCAN+rVV10 single point (12 atoms, 24 k-points, spin-polarised): 41 s on 4 vCPUs (Intel Xeon).", "r²SCAN+rVV10 single point, 18 runs (spin-polarised, light settings): from 9 s (12 atoms, 160 k-points) to 87 s (24 atoms, 80 k-points) on 16 vCPUs, summing to 12 min.", "r²SCAN+rVV10 relaxation, 4 runs (spin-polarised): from 1.7 min (12 atoms, 294 k-points, 2 steps) to 15 min (24 atoms, 147 k-points, 4 steps) on 16 vCPUs, summing to 28 min.", "r²SCAN+rVV10 single point with band energies, 4 runs (24 atoms, spin-polarised): from 58 s (147 k-points, bands at 26 k-points) to 4.3 min (147 k-points, bands at 77 k-points) on 16 vCPUs, summing to 9.6 min.", "r²SCAN+rVV10+SOC single point with band energies (24 atoms, 24 k-points, bands at 13 k-points): 2.8 min on 16 vCPUs (Intel Xeon).", "Together these used 14 vCPU-hours."]}}